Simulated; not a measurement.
{"formula": "Pt3CuZn", "space_group": "C2/c", "property": "plasma frequency and Fermi velocity", "method": {"name": "r²SCAN", "program": "The DFT code and BoltzTraP2 26.3.1", "known_error": "In our tests on 28 metals, its plasma frequencies missed the measured ones by 13% in the median and were mostly too high, most of all in the magnets Fe and FeSn, at 1.7 and 2.6 times the measured."}, "notes": ["BoltzTraP2 interpolated the bands from 3306 irreducible k-points. The sums over the Fermi surface are at 300 K, without spin–orbit coupling. The plasma frequency is Drude's, unscreened. All electrons are taken to have one mean free path λ, which isn't calculated. Correlations that make electrons heavier are left out."], "values": {"plasma_frequency_eV": 5.42, "rms_fermi_velocity_1e5_m_per_s": 6.29, "resistivity_times_mean_free_path_1e-16_ohm_m2": 11.0, "lowest_plasma_frequency_eV": 4.06, "highest_plasma_frequency_eV": 6.47, "resistivity_times_mean_free_path_along_best_axis_1e-16_ohm_m2": 7.57, "resistivity_times_mean_free_path_along_worst_axis_1e-16_ohm_m2": 20.6}, "structure": {"cell": {"a": 4.585, "b": 14.058, "c": 4.583, "beta": 105.8}, "sites": [["Pt", "4e", 0, 0.0555, 0.25], ["Pt", "4e", 0, 0.2491, 0.25], ["Pt", "4e", 0, 0.4421, 0.25], ["Cu", "4e", 0, 0.8506, 0.25], ["Zn", "4e", 0, 0.6523, 0.25]], "relaxed_in": "r²SCAN", "starting_structure": "a calculated one from the Alexandria database"}, "ground_state": {"method": "r²SCAN", "program": "dft", "energy_above_hull_meV_per_atom": 42, "magnetic_order": "none"}, "notes_on_the_results": {"notes": ["The plasma frequency is 6.47 eV at 7° from [101], 5.47 at 7° from [10−1] and 4.06 along b, with a root mean square of 5.42. On their own k-mesh, these sums have 0.40 states per eV and atom at the Fermi level.", "The resistivity times λ is 7.57 × 10⁻¹⁶ Ω m² at 5° from [101], 10.8 at 5° from [10−1] and 20.6 along b, with a harmonic mean of 11.0."]}, "run_times": {"this_property": ["r²SCAN single point with band energies, 11 runs (10 atoms, 336 k-points): from 14 s to 31 s (both of those: bands at 320 k-points) on 16 vCPUs, summing to 3.8 min.", "BoltzTraP2, band interpolation and Boltzmann transport, 3 runs (10 atoms): from 8 s (9 bands, 180 irreducible k-points) to 12 s (9 bands, 1,175 irreducible k-points) on 4 vCPUs (Intel Xeon), summing to 30 s.", "BoltzTraP2, band interpolation and Boltzmann transport (10 atoms, 10 bands, 3,306 irreducible k-points): 27 s on 32 vCPUs (AMD EPYC).", "Together these used 78 vCPU-minutes."]}}